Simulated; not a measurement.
{"formula": "HoIr2", "space_group": "Fd-3m", "property": "relaxed structure and ground state", "method": {"name": "rev-vdW-DF2", "program": "VASP 6.6.1", "in_general": "The crystal is relaxed with density functional theory in VASP, a plane-wave PAW code, using rev-vdW-DF2, a nonlocal van der Waals functional, with spin. DFT starts from a learned potential's guess (PET-MAD or PET-OMat) where that lies near the starting structure, and from the starting structure too where the guess goes far. A few collinear magnetic orders are tried wherever a moment survives, and the relaxation keeps the starting symmetry unless such an order lowers it. All this is at 0 K, for perfectly ordered crystals, without zero-point energy, spin–orbit coupling or a Hubbard U. VASP gives the energies, forces and stresses, and our own optimiser moves the atoms and the cell, with the stress corrected for the finite cutoff.", "caveats": ["Holding 4f in the core can leave false steps in formation energy against La and Lu, which keep it in the valence. We haven't measured them in rev-vdW-DF2. A frozen 4f shell overstates the lanthanides' contraction. In our r²SCAN tests against measured cells, insulators' volumes were typically 2% too large with Pr or Nd and 1 to 2% too small with Dy to Tm, against 0.5% too large with Y, La or Lu.", "Our PAW files hold the 4f electrons of Ho in the core, as those of a trivalent ion, so its 4f moments and levels are left out unless a method treats that shell by name."]}, "notes": ["Ho is calculated as trivalent, with its 4f electrons held in the core, so their moment and levels are left out.", "Holding 4f in the core can leave false steps in formation energy against La and Lu, which keep it in the valence. We haven't measured them in rev-vdW-DF2. A frozen 4f shell overstates the lanthanides' contraction. In our r²SCAN tests against measured cells, insulators' volumes were typically 2% too large with Pr or Nd and 1 to 2% too small with Dy to Tm, against 0.5% too large with Y, La or Lu."], "values": {"volume_Å3_per_atom": 17.69, "density_g_per_cm3": 17.19, "formation_energy_eV_per_atom": -0.839, "band_gap_eV": 0.0, "magnetic_order_without_4f_moments": "none"}, "structure": {"origin_choice": 2, "cell": {"a": 7.515}, "sites": [["Ho", "8a", 0.125, 0.125, 0.125], ["Ir", "16d", 0.5, 0.5, 0.5]], "relaxed_in": "rev-vdW-DF2", "starting_structure": "a measured one from the Crystallography Open Database", "before_relaxation": {"space_group": "Fd-3m", "origin_choice": 2, "cell": {"a": 7.503}, "sites": [["Ho", "8a", 0.125, 0.125, 0.125], ["Ir", "16d", 0.5, 0.5, 0.5]]}}, "measured": ["Measured at an unlisted temperature: a = 7.503 Å (Felcher and Koehler, Physical Review 131, 1518, 1963; COD 1523599). The relaxed volume is 0.5% larger."], "notes_on_the_results": {"notes": ["Relaxed HoIr₂: space group Fd-3m, 6 atoms in the primitive cell, 17.69 Å³ per atom, 17.19 g/cm³", "Neighbours: Ho has 12 Ir at 3.12 Å and 4 Ho at 3.25 Å. Ir has 6 Ir at 2.66 Å and 6 Ho at 3.12 Å [icosahedron].", "Formation energy: −0.839 eV per atom, from hcp Ho (space group P6_3/mmc) and fcc Ir (space group Fm-3m).", "Magnetism: no moments. No lower state came from starting with parallel or opposed spins. Ho's 4f moment is left out, since its 4f electrons are held in the core.", "Band gap (rev-vdW-DF2): none, so it is a metal. The density of states at the Fermi level, averaged over about 0.1 eV, is 0.52 per eV per atom."]}, "run_times": {"this_calculation": ["VASP, rev-vdW-DF2 single point, 9 runs (6 atoms): from 19 s (6×6×6 k-mesh, light settings) to 57 s (6×6×6 k-mesh, spin-polarised, light settings) on 16 vCPUs, summing to 6.3 min.", "The learned potential PET-OMat, finite-difference Hessian to precondition DFT's relaxation (6 atoms): 9 s on 4 vCPUs (Intel Xeon).", "VASP, rev-vdW-DF2 relaxation (6 atoms, 6×6×6 k-mesh, 3 steps): 48 s on 16 vCPUs (AMD EPYC).", "VASP, rev-vdW-DF2 single point with band energies (6 atoms, 432 k-points, bands at 45 k-points): 43 s on 16 vCPUs (AMD EPYC).", "Together these used 2.1 vCPU-hours."]}}